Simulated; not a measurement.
{"formula": "Sc5TiCu4", "space_group": "P4/mmm", "property": "Bader charges", "method": {"name": "r²SCAN, with Bader's analysis of the density", "program": "our DFT code", "known_error": "In our tests on over 100 crystals, our DFT code's and VASP's mean charges of an element differed by 0.01 e in the median, and by about 0.3 e at most, in perchlorates, where our DFT code's match a calculation with all the electrons."}, "notes": ["Sites are numbered by element in the order of the structure's list, and are given only where an element's atoms differ by 0.05 e or more.", "A Bader charge is not an oxidation state: in a salt it's usually smaller, and in an alloy it also counts how the atoms share the space.", "Our own script averages the atoms' charges, and gives any maximum of the density on a bond between two like atoms of a non-metal or metalloid to those atoms.", "Electrons between the atoms, as in an electride, count as an atom's unless the density has a maximum there.", "The remaining notes are on the crystal's structure and ground state.", "r²SCAN can give a metal moments that are too large, or that the real one lacks, and can choose the wrong order."], "structure": {"cell": {"a": 3.215, "c": 17.253}, "sites": [["Sc", "1a", 0, 0, 0], ["Sc", "2g", 0, 0, 0.1892], ["Sc", "2g", 0, 0, 0.3797], ["Ti", "1d", 0.5, 0.5, 0.5], ["Cu", "2h", 0.5, 0.5, 0.0938], ["Cu", "2h", 0.5, 0.5, 0.2842]], "relaxed_in": "r²SCAN", "starting_structure": "a calculated one from the Alexandria database"}, "values": {"mean_charges_e": {"Sc": 1.39, "Ti": -0.83, "Cu": -1.54}, "charges_of_unlike_sites_e": {"Sc1": 1.49, "Sc2": 1.5, "Sc3": 1.25, "Cu1": -1.49, "Cu2": -1.58}, "mean_basin_volumes_Å3": {"Sc": 12.3, "Ti": 26.4, "Cu": 22.7}}, "ground_state": {"method": "r²SCAN", "program": "our DFT code", "energy_above_hull_meV_per_atom": 37, "magnetic_order": "antiferromagnetic"}, "run_times": {"this_property": ["Our DFT code, r²SCAN single point with Bader charges (20 atoms, 256 k-points, spin-polarised): 62 s on 16 vCPUs (AMD EPYC)."]}}